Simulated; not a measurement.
{"material": "amorphous Al₈₀Zr₂₀ oxide", "nominal_atomic_percent": {"Al": 30.77, "O": 61.54, "Zr": 7.69}, "how_its_cells_were_made": "The learned potential PET-MAD-S 1.6 cooled 6 melts of about 98 atoms (starting temperature 3100 to 4100 K) at 69 to 90 K/ps, with its pressure corrected to DFT's, to 45% of their starting temperature, and then to 300 K in a few ps. VASP, in r²SCAN+rVV10 without spin, then relaxed each glass's atoms and volume at 0 K. Springs kept the hot anions from pairing. So fast a quench leaves more disorder than a real glass has, and the composition may really crystallise or unmix.", "cell": "Number 2 of 6. One cell's values scatter about the glass's.", "atoms_in_the_cell": {"Al": 30, "O": 59, "Zr": 7}, "structure": {"method": "A learned potential's quench, last relaxed in r²SCAN+rVV10 by our DFT code.", "cubic_cell_side_angstrom": 10.244, "positions_angstrom": {"Al": [[5.51, 2.22, 1.37], [1.64, 9.8, 3.77], [6.61, 7.72, 2.08], [6.7, 6.38, 9.74], [6.12, 9.48, 8.84], [8.64, 9.17, 3.64], [9.25, 4.66, 8.71], [5.6, 1.01, 6.33], [8.35, 2.12, 5.09], [4.51, 4.22, 9.06], [6.38, 4.77, 2.71], [1.02, 2.68, 3.31], [2.62, 3.52, 0.95], [9.82, 7.19, 7.13], [0.74, 10.07, 9.73], [0.06, 2.13, 7.31], [6.18, 10.17, 3.51], [2.28, 8.66, 6.98], [9.85, 4.55, 5.22], [10.19, 2.18, 0.27], [8.02, 0.32, 0.94], [1.5, 5.57, 2.56], [1.8, 4.36, 7.51], [4.17, 6.6, 0.84], [9.07, 5.92, 2.22], [7.67, 6.8, 5.02], [2.92, 4.98, 4.81], [8.7, 8.15, 9.44], [8.22, 9.77, 6.58], [7.45, 3.61, 0.24]], "O": [[4.98, 0.58, 4.72], [7.75, 0.65, 4.15], [7.5, 4.92, 9.22], [9.05, 8.69, 7.67], [5.23, 8.19, 0.96], [2.61, 6.46, 3.64], [9.15, 1.06, 6.46], [2.89, 7.73, 0.18], [0.99, 2.93, 1.47], [6.53, 5.62, 4.2], [1.29, 7.32, 7.54], [9.08, 3.32, 9.91], [8.18, 7.21, 3.16], [6.67, 6.29, 6.47], [8.06, 8.6, 5.24], [4.24, 1.47, 7.21], [6.31, 7.73, 8.62], [7.47, 9.44, 2.23], [0.85, 4.77, 9.0], [7.66, 9.67, 9.72], [10.08, 2.67, 4.55], [2.76, 5.31, 1.1], [3.14, 3.14, 9.54], [9.36, 6.5, 8.72], [1.78, 2.58, 7.22], [2.27, 3.96, 3.37], [7.86, 4.65, 1.74], [5.39, 4.35, 7.55], [3.73, 2.44, 1.7], [9.74, 0.6, 0.84], [10.18, 5.17, 3.45], [4.14, 6.11, 5.52], [1.44, 4.85, 5.82], [2.07, 1.29, 3.69], [7.79, 7.22, 0.59], [8.13, 3.92, 5.02], [5.63, 3.45, 0.07], [4.18, 3.63, 5.05], [5.18, 0.61, 2.18], [0.33, 6.21, 1.27], [1.82, 9.87, 8.12], [5.53, 6.07, 1.92], [0.4, 1.46, 8.96], [0.04, 9.45, 3.39], [4.97, 5.9, 9.64], [2.22, 0.39, 0.28], [9.28, 6.26, 5.76], [5.67, 8.4, 3.68], [5.77, 3.15, 2.95], [4.01, 8.29, 6.78], [3.19, 5.33, 8.1], [4.72, 0.1, 9.51], [6.71, 2.27, 5.98], [3.01, 9.08, 2.88], [0.13, 8.46, 9.98], [9.61, 3.77, 7.17], [6.58, 10.07, 7.21], [2.13, 9.01, 5.27], [7.25, 1.89, 0.98]], "Zr": [[3.78, 9.61, 1.02], [3.98, 2.16, 3.73], [1.27, 6.67, 9.71], [6.17, 4.25, 5.72], [4.9, 6.54, 7.43], [2.93, 1.32, 8.55], [3.82, 7.92, 4.52]]}}, "density": {"method": "The volume that VASP's r²SCAN+rVV10 gave after the learned potential's quench.", "known_error": "It was 4% from the measured density (root mean square) in 45 oxide glasses and dense films.", "g_per_cm3": 3.7}, "thermal_conductivity": {"method": "Calculated by the harmonic theory of Allen and Feldman, in r²SCAN+rVV10 without spin, by our plane-wave PAW DFT code. That relaxed the cell's atoms again at its volume, to 0.003 eV/Å, and found its force constants by perturbation theory, at 500 eV and Γ. They were interpolated to 4×4×4 wavevectors, with the long-ranged forces of the Born charges. A mode's diffusivity sums its couplings to the others by the heat flux, and we gave that sum's delta function a Gaussian's standard deviation of 1.5 meV, which is four spacings of the lower half of the modes. The modes have Bose–Einstein statistics, and the structure is frozen at every temperature. Anharmonicity, the long free paths of sound waves, any electrons' heat and a film's interfaces are left out.", "known_error": "It usually reads low, and it failed its check on films. For about 55 bulk oxide glasses at room temperature, it gave a median 0.8 of the measured value, and 0.65 to 1.1 for eight in ten. About a quarter of those were measured as diffusivities, which we multiplied by our own heat capacities. For 19 oxide and nitride films the median was 0.8 too, but that range was 0.5 to 1.6, and it predicted the changes between one laboratory's films no better than assuming none. In–Zn and In–Ga–Zn oxides read 0.45 to 0.75, and no oxide of Hf or Zr could be checked. Other temperatures are nearly unchecked, and the cold values can be much lower still, as Si₃N₄'s was at 100 K.", "at_300_k_w_per_m_k": 1.29, "along_x_y_and_z_at_300_k_w_per_m_k": [1.34, 1.32, 1.21], "by_temperature_w_per_m_k": {"100 K": 0.501, "150 K": 0.784, "200 K": 1.01, "250 K": 1.17, "300 K": 1.29, "400 K": 1.45, "500 K": 1.54, "600 K": 1.59}}, "dielectric_response": {"method": "Perturbation theory in r²SCAN+rVV10 by our DFT code, on a shifted 2×2×2 mesh, with the ions' part from the harmonic modes at Γ. One soft mode can dominate that part in a cell.", "known_error": "These weren't themselves checked against measurements. In 356 oxide cells both constants were a median 2% above those of a method in VASP, whose static constant erred by about 25% against measured oxides. That one was 1.6 to 1.8 times too high for five of nine films with much La or Zr, and only 0.4 to 0.6 of the four highest measured constants, those of Nb₂O₅, SrTa₂O₆, LaLuO₃ and a bismuth borate.", "electronic_dielectric_constant": 3.19, "static_dielectric_constant": 10.6, "mean_born_charges_e": {"Al": 2.86, "O": -2.0, "Zr": 4.58}}, "run_times": ["r²SCAN+rVV10 relaxation, perturbation theory with a field and Allen–Feldman sums in our DFT code (96 atoms): 328 s on 16 vCPUs (Intel Xeon)."]}